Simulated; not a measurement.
{"subject": "A step of wet etching: the Si–N bond of Si(OH)₂F–NHSiH₃, attacked in water by H₃O⁺ (hydrolysis), with 3 further water molecules", "context": "The cluster is a free molecule that stands for one site of silicon nitride, with no lattice to hold it. The etchant is met in acid baths. Clusters and etchants are crossed systematically, so this needn't be a workable etch, and one step's rate isn't a film's etch rate.", "cluster_smiles": "O[Si:1](O)(F)[NH:2][SiH3]", "etchant_smiles": "[OH3+:3]", "numbered_atoms": "1 is the centre, 2 leaves it, and 3 or an atom like it attacks. Protons on N, O, S and halogens are free to move, so the names are of the starting forms.", "total_charge": 1, "method": {"search": "A learned potential (OrbMol-v2), with a correction for the solvent that we fitted to DFT, searched at random for the complexes, intermediates and saddles, with protons passing directly or by way of the other molecules. It kept only paths on which the named etchant breaks the named bond, though a water may bind the centre too, and which leave the cluster's other bonds whole. So an attack by another of the molecules, on another bond or on a capping group may be faster. Most of that search ran on a quicker network that we taught to copy the potential, which then refined the lowest. All structures are closed shells, so no path by way of radicals, or of the solid's own electrons and holes, was searched.", "structures_and_vibrations": "B3LYP-D4 in PySCF, in a C-PCM continuum of water with SMD's radii (but at least 2 Å for metals), then converged the lowest candidates, followed each saddle downhill to both its ends by relaxations in short steps, and gave the vibrations, by differences of its forces. Its basis is def2-SVP on H to F, and def2-TZVP on heavier atoms without the main groups' f functions, with diffuse functions on N, chalcogens and halogens. Every structure, vibration and energy here is from DFT or beyond. ", "energies": "Final energies are single points by PySCF, in the def2-TZVPD basis with density fitting, in SMD's continuum of water at 25 °C, with SMD18's radii for Br and I and at least 2 Å for each metal. Elements past Kr have def2's scalar-relativistic core potentials, and there is no other relativity, no spin–orbit coupling and no counterpoise correction. The second continuum is C-PCM, with 1.2 times the van der Waals radii (1.32 Å for H, and at least 2.4 Å for metals) and no surface tensions. The values in a vacuum are on the same structures. There most ions with two or more negative charges don't bind their last electrons, which only the basis holds in. CCSD(T) is a composite estimate of its basis limit in a vacuum, with ωB97M-V's solvation energy added: Hartree–Fock in quadruple zeta, MP2's correlation extrapolated from triple and quadruple zeta (both by PySCF), and Psi4's DLPNO-CCSD(T) less its local MP2 in triple zeta, with its normal cut-offs, but for a tight one on pairs and looser ones on triples. The bases are jun-cc-pV(n+d)Z for H, B to F and Al to Cl, cc-pwCVnZ for the d block, and aug-cc-pwCVnZ less its highest diffuse shell for the heavier p block, with core potentials from Cu on. The d block's outer cores and the heavier p block's d shells are correlated, and other cores are frozen. On 14 small reactions of ours, the local approximation was 0.014 eV (0.6% of their mean size) from canonical CCSD(T) on average, and at most 0.04 eV (3%), and bound every complex a little too weakly.", "charges_and_bond_orders": "Charges, Wiberg's bond orders (both in intrinsic atomic orbitals) and frontier levels are ωB97M-V's in SMD. Atoms are numbered by their lines in that point's own structure, and angles are in degrees.", "free_energies": "A free energy adds to each method's energy the zero-point and thermal terms of a rigid rotor and harmonic oscillator, with Grimme's free-rotor entropy for soft modes, at 1 mol/L. Each state is the lowest arrangement that was found for it, with no symmetry number or entropy of conformers, so values are for one bond. Changes of conformer and of hydrogen bonds, the moves of protons away from an intermediate's centre or within the reactants' and products' complexes, and a metal's uptake of water are all taken to be fast.", "barriers_and_rates": "The barrier is the largest rise in free energy along the path, from the separate reactants, their complex, or any intermediate that is reached before that rise's top. B3LYP-D4, with estimated thermal terms, judges which minima off the path are so reached. But where such a minimum seemed deep enough to raise the barrier, and its way in lay within about 30 kJ/mol of that top, ωB97M-V at 25 °C settles it for all methods. Every method's barrier is along the path that is lowest by ωB97M-V, which needn't be its own lowest. Rates are Eyring's, with no tunnelling or recrossing. The continuum is that of pure water at 25 °C at every temperature, which is a rough stand-in for a hot or concentrated bath, and its own entropy is counted in the energy. Bringing molecules together costs a gas's entropy here, so a barrier from the separate reactants probably grows too fast with temperature, by roughly 15 kJ/mol in 100 K, and these rates give no reliable activation energy."}, "known_errors": "These calculations missed their check against measurements, in every method. On 31 measured rates of molecules in water, ωB97M-V's barriers are 13 kJ/mol (17%) off on average, which is over a hundredfold in rate. It orders 49 of 53 clearly different pairs of molecules' rates rightly, but its differences are about as far off as the measured ones are large. Against 19 etch rates of Si, Ge and their compounds, each taken as one site's barrier, it's 27 kJ/mol (30%) off, and orders only 16 of 21 clear pairs rightly, so it doesn't predict selectivities. Its 22 activation energies are 30 kJ/mol (51%) too low on average. No molecule tested an oxidation, fluoride's attack on Si, or any bond of Si or Ge but Si–O, and nothing tested HfO₂, ZrO₂, a low-k film or any III–V compound but AlN. For Si–N bonds, ωB97M-V's barriers are 38 kJ/mol (40%) too low on average against six etch rates of silicon nitride, and they wrongly make it faster than silica in dilute HF. Water's own path also runs in such a bath, so a barrier above water's doesn't mean that this etchant slows the step. In our own tests, three new searches in place of the one, with an earlier and less thorough way of following them up, moved 102 barriers by 4 kJ/mol (6%) on average, 13 of them by over 10, and by at most 26. Converging and vibrating the structures again in a triple-zeta basis on every atom moved 21 smaller cases' barriers by 1.2 kJ/mol (1.4%) on average, and by at most 4. The forces leave out the grid's response. Adding it, on a finer grid, moved 34 structures' free energies by 0.3 kJ/mol on average (0.4% of a typical barrier), and by at most 3.", "separate_reactants": {"about": "The zero of every level is the cluster alone at 1 mol/L, and the etchant together with its waters at 1 mol/L, each in the continuum.", "cluster": {"centre": "Si2", "centre's_charge": 1.97, "centre's_neighbours": [{"atoms": "Si2–N5", "group": "NH(Si), which leaves", "length_ang": 1.689, "bond_order": 0.81, "charge": -1.22, "hydrogen_bonds_accepted": 0}, {"atoms": "Si2–O1", "group": "OH", "length_ang": 1.632, "bond_order": 0.77, "charge": -0.91, "hydrogen_bonds_accepted": 0, "angle_from_the_leaving_atom": 114}, {"atoms": "Si2–O3", "group": "OH", "length_ang": 1.63, "bond_order": 0.76, "charge": -0.91, "hydrogen_bonds_accepted": 0, "angle_from_the_leaving_atom": 106}, {"atoms": "Si2–F4", "group": "F", "length_ang": 1.616, "bond_order": 0.61, "charge": -0.59, "hydrogen_bonds_accepted": 0, "angle_from_the_leaving_atom": 113}], "highest_filled_eV": -10.157, "lowest_empty_eV": 0.668}, "etchant_with_its_waters": {"molecules": "H₃O⁺ + 3 H₂O", "highest_filled_eV": -12.24, "imaginary_modes_counted_as_real_per_cm": ["30i"]}}, "mechanism": "associative: the centre takes a new group, and the bond breaks afterwards", "lowest_path_found": [{"point": "the reactants' complex", "molecules": "Si₂H₇NO₂F⁺ + 4 H₂O", "free_energy_at_25_C_kJ_per_mol": {"ωB97M-V": 37.9, "PBE0-D3(BJ)": 29.1, "r²SCAN-D4": 30.2, "LC-ωPBE-D3(BJ)": 36.8, "CCSD(T)": 37.8, "ωB97M-V in C-PCM": 31.2}, "energy_without_thermal_terms_by_ωB97M-V_kJ_per_mol": -32.7, "centre": "Si2", "centre's_charge": 1.99, "centre's_neighbours": [{"atoms": "Si2–N5", "group": "NH₂(Si), which leaves", "length_ang": 1.82, "bond_order": 0.55, "charge": -0.98, "hydrogen_bonds_accepted": 0}, {"atoms": "Si2–O1", "group": "OH", "length_ang": 1.592, "bond_order": 0.87, "charge": -0.93, "hydrogen_bonds_accepted": 0, "angle_from_the_leaving_atom": 109}, {"atoms": "Si2–O3", "group": "OH", "length_ang": 1.593, "bond_order": 0.85, "charge": -0.93, "hydrogen_bonds_accepted": 0, "angle_from_the_leaving_atom": 107}, {"atoms": "Si2–F4", "group": "F", "length_ang": 1.599, "bond_order": 0.64, "charge": -0.58, "hydrogen_bonds_accepted": 0, "angle_from_the_leaving_atom": 102}]}, {"point": "saddle 1", "what": "Between the two ends of its descents, Si2–O10 forms.", "unstable_mode_per_cm": "116i", "that_mode_mostly_changes": ["Si2–O10"], "free_energy_at_25_C_kJ_per_mol": {"ωB97M-V": 46.8, "PBE0-D3(BJ)": 51.1, "r²SCAN-D4": 46.4, "LC-ωPBE-D3(BJ)": 53.4, "CCSD(T)": 49.7, "ωB97M-V in C-PCM": 37.4}, "energy_without_thermal_terms_by_ωB97M-V_kJ_per_mol": -29.7, "centre": "Si2", "centre's_charge": 1.94, "centre's_neighbours": [{"atoms": "Si2–N5", "group": "NH₂(Si), which leaves", "length_ang": 1.862, "bond_order": 0.52, "charge": -0.94, "hydrogen_bonds_accepted": 0}, {"atoms": "Si2–O1", "group": "OH", "length_ang": 1.608, "bond_order": 0.82, "charge": -0.92, "hydrogen_bonds_accepted": 0, "angle_from_the_leaving_atom": 97}, {"atoms": "Si2–O3", "group": "OH", "length_ang": 1.607, "bond_order": 0.81, "charge": -0.91, "hydrogen_bonds_accepted": 0, "angle_from_the_leaving_atom": 96}, {"atoms": "Si2–F4", "group": "F", "length_ang": 1.608, "bond_order": 0.63, "charge": -0.58, "hydrogen_bonds_accepted": 0, "angle_from_the_leaving_atom": 96}, {"atoms": "Si2–O10", "group": "OH₂", "length_ang": 2.388, "bond_order": 0.2, "charge": -0.73, "hydrogen_bonds_accepted": 0, "angle_from_the_leaving_atom": 175}]}, {"point": "intermediate 1", "what": "an adduct", "molecules": "Si₂H₉NO₃F⁺ + 3 H₂O", "free_energy_at_25_C_kJ_per_mol": {"ωB97M-V": 20.7, "PBE0-D3(BJ)": 24.0, "r²SCAN-D4": 18.6, "LC-ωPBE-D3(BJ)": 23.4, "CCSD(T)": 22.1, "ωB97M-V in C-PCM": 19.0}, "energy_without_thermal_terms_by_ωB97M-V_kJ_per_mol": -60.9, "centre": "Si2", "centre's_charge": 1.92, "centre's_neighbours": [{"atoms": "Si2–N5", "group": "NH₂(Si), which leaves", "length_ang": 1.936, "bond_order": 0.46, "charge": -0.94, "hydrogen_bonds_accepted": 0}, {"atoms": "Si2–O1", "group": "OH", "length_ang": 1.647, "bond_order": 0.74, "charge": -0.91, "hydrogen_bonds_accepted": 0, "angle_from_the_leaving_atom": 88}, {"atoms": "Si2–O3", "group": "OH", "length_ang": 1.636, "bond_order": 0.76, "charge": -0.92, "hydrogen_bonds_accepted": 0, "angle_from_the_leaving_atom": 89}, {"atoms": "Si2–F4", "group": "F", "length_ang": 1.629, "bond_order": 0.59, "charge": -0.6, "hydrogen_bonds_accepted": 0, "angle_from_the_leaving_atom": 90}, {"atoms": "Si2–O8", "group": "OH₂", "length_ang": 1.86, "bond_order": 0.45, "charge": -0.71, "hydrogen_bonds_accepted": 0, "angle_from_the_leaving_atom": 176}], "imaginary_modes_counted_as_real_per_cm": ["33i"]}, {"point": "saddle 2", "what": "Between the two ends of its descents, H24 moves from O10 to O9.", "unstable_mode_per_cm": "315i", "that_mode_mostly_changes": ["O9–H24", "O10–H24"], "free_energy_at_25_C_kJ_per_mol": {"ωB97M-V": 21.6, "PBE0-D3(BJ)": 19.5, "r²SCAN-D4": 13.4, "LC-ωPBE-D3(BJ)": 18.3, "CCSD(T)": 27.6, "ωB97M-V in C-PCM": 25.2}, "energy_without_thermal_terms_by_ωB97M-V_kJ_per_mol": -50.8, "centre": "Si2", "centre's_charge": 1.92, "centre's_neighbours": [{"atoms": "Si2–N5", "group": "NH₂(Si), which leaves", "length_ang": 1.963, "bond_order": 0.43, "charge": -0.94, "hydrogen_bonds_accepted": 0}, {"atoms": "Si2–O1", "group": "OH", "length_ang": 1.666, "bond_order": 0.7, "charge": -0.89, "hydrogen_bonds_accepted": 1, "angle_from_the_leaving_atom": 87}, {"atoms": "Si2–O3", "group": "OH", "length_ang": 1.655, "bond_order": 0.74, "charge": -0.9, "hydrogen_bonds_accepted": 0, "angle_from_the_leaving_atom": 86}, {"atoms": "Si2–F4", "group": "F", "length_ang": 1.683, "bond_order": 0.54, "charge": -0.63, "hydrogen_bonds_accepted": 0, "angle_from_the_leaving_atom": 178}, {"atoms": "Si2–O10", "group": "OH₂", "length_ang": 1.715, "bond_order": 0.59, "charge": -0.77, "hydrogen_bonds_accepted": 0, "angle_from_the_leaving_atom": 87}], "other_changing_bonds": [{"atoms": "O9–H24", "length_ang": 1.291, "bond_order": 0.35}, {"atoms": "O10–H24", "length_ang": 1.14, "bond_order": 0.48}]}, {"point": "intermediate 2", "what": "an adduct", "molecules": "Si₂H₈NO₃F + H₃O⁺ + 2 H₂O", "free_energy_at_25_C_kJ_per_mol": {"ωB97M-V": 16.9, "PBE0-D3(BJ)": 13.7, "r²SCAN-D4": 9.4, "LC-ωPBE-D3(BJ)": 13.1, "CCSD(T)": 24.2, "ωB97M-V in C-PCM": 27.1}, "energy_without_thermal_terms_by_ωB97M-V_kJ_per_mol": -66.5, "centre": "Si2", "centre's_charge": 1.91, "centre's_neighbours": [{"atoms": "Si2–N5", "group": "NH₂(Si), which leaves", "length_ang": 1.971, "bond_order": 0.41, "charge": -0.93, "hydrogen_bonds_accepted": 0}, {"atoms": "Si2–O1", "group": "OH", "length_ang": 1.663, "bond_order": 0.71, "charge": -0.91, "hydrogen_bonds_accepted": 0, "angle_from_the_leaving_atom": 86}, {"atoms": "Si2–O3", "group": "OH", "length_ang": 1.676, "bond_order": 0.68, "charge": -0.88, "hydrogen_bonds_accepted": 1, "angle_from_the_leaving_atom": 87}, {"atoms": "Si2–F4", "group": "F", "length_ang": 1.697, "bond_order": 0.53, "charge": -0.64, "hydrogen_bonds_accepted": 0, "angle_from_the_leaving_atom": 180}, {"atoms": "Si2–O9", "group": "OH", "length_ang": 1.675, "bond_order": 0.68, "charge": -0.88, "hydrogen_bonds_accepted": 1, "angle_from_the_leaving_atom": 87}]}, {"point": "saddle 3", "what": "Between the two ends of its descents, Si2–N5 breaks.", "unstable_mode_per_cm": "70i", "that_mode_mostly_changes": ["Si2–N5"], "free_energy_at_25_C_kJ_per_mol": {"ωB97M-V": 32.1, "PBE0-D3(BJ)": 33.2, "r²SCAN-D4": 27.4, "LC-ωPBE-D3(BJ)": 36.5, "CCSD(T)": 37.9, "ωB97M-V in C-PCM": 36.8}, "energy_without_thermal_terms_by_ωB97M-V_kJ_per_mol": -39.8, "centre": "Si2", "centre's_charge": 1.98, "centre's_neighbours": [{"atoms": "Si2–N5", "group": "NH₂(Si), which leaves", "length_ang": 2.683, "bond_order": 0.13, "charge": -1.0, "hydrogen_bonds_accepted": 0}, {"atoms": "Si2–O1", "group": "OH", "length_ang": 1.625, "bond_order": 0.78, "charge": -0.89, "hydrogen_bonds_accepted": 0, "angle_from_the_leaving_atom": 82}, {"atoms": "Si2–O3", "group": "OH", "length_ang": 1.636, "bond_order": 0.74, "charge": -0.88, "hydrogen_bonds_accepted": 1, "angle_from_the_leaving_atom": 80}, {"atoms": "Si2–F4", "group": "F", "length_ang": 1.622, "bond_order": 0.6, "charge": -0.6, "hydrogen_bonds_accepted": 0, "angle_from_the_leaving_atom": 178}, {"atoms": "Si2–O10", "group": "OH", "length_ang": 1.651, "bond_order": 0.7, "charge": -0.86, "hydrogen_bonds_accepted": 1, "angle_from_the_leaving_atom": 77}]}, {"point": "the products' complex", "molecules": "SiH₃O₃F + SiH₆N⁺ + 3 H₂O", "free_energy_at_25_C_kJ_per_mol": {"ωB97M-V": -28.8, "PBE0-D3(BJ)": -33.1, "r²SCAN-D4": -33.8, "LC-ωPBE-D3(BJ)": -27.3, "CCSD(T)": -30.5, "ωB97M-V in C-PCM": -36.6}, "energy_without_thermal_terms_by_ωB97M-V_kJ_per_mol": -100.0, "centre": "Si2", "centre's_charge": 2.0, "centre's_neighbours": [{"atoms": "Si2–N5", "group": "NH₃(Si), which leaves", "length_ang": 3.825, "bond_order": 0, "charge": -0.79, "hydrogen_bonds_accepted": 0}, {"atoms": "Si2–O1", "group": "OH", "length_ang": 1.613, "bond_order": 0.79, "charge": -0.94, "hydrogen_bonds_accepted": 0}, {"atoms": "Si2–O3", "group": "OH", "length_ang": 1.612, "bond_order": 0.81, "charge": -0.94, "hydrogen_bonds_accepted": 0}, {"atoms": "Si2–F4", "group": "F", "length_ang": 1.609, "bond_order": 0.62, "charge": -0.59, "hydrogen_bonds_accepted": 0}, {"atoms": "Si2–O10", "group": "OH", "length_ang": 1.641, "bond_order": 0.72, "charge": -0.89, "hydrogen_bonds_accepted": 1}]}], "barrier": {"at_25_C_kJ_per_mol": {"ωB97M-V": 46.8, "PBE0-D3(BJ)": 51.1, "r²SCAN-D4": 46.4, "LC-ωPBE-D3(BJ)": 53.4, "CCSD(T)": 49.7, "ωB97M-V in C-PCM": 37.4}, "range_over_the_methods_kJ_per_mol": 16.0, "that_range_as_percent_of_ωB97M-V's_barrier": 34, "by_ωB97M-V_it_runs": "from the separate reactants to saddle 1", "its_parts_by_ωB97M-V_kJ_per_mol": {"energy_in_a_vacuum": -100.7, "the_continuum": 71.0, "zero_point_energy": 18.5, "thermal_enthalpy": -4.7, "minus_T_times_entropy": 62.7}, "the_same_rise_by_the_structures'_B3LYP-D4_kJ_per_mol": 53.0}, "rates": [{"celsius": 25, "barrier_by_ωB97M-V_kJ_per_mol": 46.8, "log10_of_the_rate_per_second_with_1_mol_per_L_of_etchant": {"ωB97M-V": 4.6, "PBE0-D3(BJ)": 3.8, "r²SCAN-D4": 4.7, "LC-ωPBE-D3(BJ)": 3.4, "CCSD(T)": 4.1, "ωB97M-V in C-PCM": 6.2}, "log10_of_the_dilute_rate_constant_from_the_separate_reactants_by_ωB97M-V_L_per_mol_s": 4.6}, {"celsius": 80, "barrier_by_ωB97M-V_kJ_per_mol": 57.9, "log10_of_the_rate_per_second_with_1_mol_per_L_of_etchant": {"ωB97M-V": 4.3, "PBE0-D3(BJ)": 3.7, "r²SCAN-D4": 4.4, "LC-ωPBE-D3(BJ)": 3.3, "CCSD(T)": 3.9, "ωB97M-V in C-PCM": 5.7}}, {"celsius": 160, "barrier_by_ωB97M-V_kJ_per_mol": 74.0, "log10_of_the_rate_per_second_with_1_mol_per_L_of_etchant": {"ωB97M-V": 4.0, "PBE0-D3(BJ)": 3.5, "r²SCAN-D4": 4.1, "LC-ωPBE-D3(BJ)": 3.2, "CCSD(T)": 3.7, "ωB97M-V in C-PCM": 5.2}}], "net_reaction": {"about": "That bond's reaction with the neutral reagent, between separate molecules in the continuum with no explicit water, each at 1 mol/L but for water, which is pure. Against eight measured equilibria, ωB97M-V's net reactions are 28 kJ/mol (109%) too favourable for the four in which HF replaces a borate's OH, and 6 (47%) off on average for the rest.", "smiles": "O + O[Si](O)(F)N[SiH3] >> N[SiH3] + O[Si](O)(O)F", "free_energy_at_25_C_kJ_per_mol": {"ωB97M-V": -35.7, "PBE0-D3(BJ)": -33.5, "r²SCAN-D4": -38.8, "LC-ωPBE-D3(BJ)": -32.1, "CCSD(T)": -34.9, "ωB97M-V in C-PCM": -40.0}, "energy_without_thermal_terms_by_ωB97M-V_kJ_per_mol": -18.3}, "other_saddles_or_held_points": {"about": "These are the structures' own B3LYP-D4 energies, with no thermal terms, above the reactants' complex. None is on the paths above.", "list": [{"between": ["the products' complex", "intermediate 1"], "is_a_saddle": true, "energy_kJ_per_mol": 29.2, "changing_bonds_ang": ["Si–N 2.43", "O–H 1.11", "O–H 1.33"]}, {"between": ["the reactants' complex", "an adduct"], "is_a_saddle": true, "energy_kJ_per_mol": 34.8, "changing_bonds_ang": ["Si–O 2.41"]}, {"between": ["intermediate 1", "an adduct"], "is_a_saddle": true, "energy_kJ_per_mol": 35.9, "changing_bonds_ang": ["N–H 1.33", "O–H 1.20"]}]}, "starts_in_the_search": 9690, "series": ["Si–NHSiH₃, with OH or F on the centre, in which what changes is the number of F groups on the centre", "Si(OH)₂F–NHSiH₃ with each etchant"], "structures_ang": {"the separate cluster": ["O 1.959 0.740 -1.423", "Si 1.057 0.473 -0.090", "O 0.198 1.749 0.450", "F 2.207 0.160 1.001", "N -0.049 -0.793 -0.254", "Si -1.603 -1.010 0.503", "H 1.513 0.942 -2.260", "H 0.645 2.540 0.787", "H 0.229 -1.545 -0.888", "H -1.541 -0.565 1.915", "H -2.675 -0.238 -0.178", "H -1.939 -2.452 0.436"], "the reactants' complex": ["O 1.806 -0.350 1.449", "Si 1.624 0.909 0.492", "O 0.448 1.954 0.745", "F 3.001 1.719 0.430", "N 1.467 0.321 -1.224", "Si 0.753 1.490 -2.461", "O -0.223 -1.914 -1.222", "O -1.936 -1.350 0.853", "O -0.091 -1.373 2.853", "O -2.017 1.347 1.133", "H 1.058 -0.738 2.024", "H -0.532 1.711 0.901", "H 2.385 -0.015 -1.557", "H -0.684 1.553 -2.149", "H 1.030 0.882 -3.775", "H 1.450 2.773 -2.266", "H -0.643 -2.046 -2.089", "H 0.266 -2.737 -1.052", "H -1.396 -1.608 0.067", "H -2.725 -1.913 0.842", "H -2.094 0.370 0.989", "H -0.848 -1.410 2.216", "H -0.380 -0.780 3.565", "H -2.583 1.756 0.460", "H 0.864 -0.549 -1.226"], "saddle 1": ["O 1.487 -0.779 -0.291", "Si 0.068 -1.395 0.147", "O -1.109 -0.513 0.797", "F -0.370 -2.764 -0.573", "N 0.636 -2.188 1.734", "Si 0.819 -1.087 3.200", "O 1.354 1.154 -2.103", "O 0.073 3.105 -0.752", "O -2.197 1.487 -0.598", "O -0.745 -0.566 -1.940", "H 1.552 -0.062 -0.981", "H -1.565 0.221 0.303", "H 1.531 -2.668 1.555", "H 1.739 -1.794 4.111", "H -0.531 -0.941 3.768", "H 1.385 0.178 2.702", "H 2.062 1.438 -2.700", "H -0.011 -2.953 1.980", "H 0.981 1.968 -1.671", "H -0.114 3.929 -1.227", "H -0.795 2.647 -0.679", "H -3.101 1.793 -0.422", "H -2.230 1.023 -1.454", "H -0.079 0.051 -2.321", "H -0.838 -1.285 -2.585"], "intermediate 1": ["O -0.449 -2.286 -0.120", "Si 0.485 -0.945 -0.322", "O 0.545 0.294 0.745", "F 1.477 -0.870 -1.611", "N 1.881 -1.828 0.686", "Si 1.678 -1.876 2.494", "O -0.919 2.553 0.255", "O -0.820 -0.162 -1.392", "O -2.914 0.694 -0.135", "O -0.182 2.186 -2.429", "H -1.305 -2.316 -0.572", "H 0.001 1.109 0.610", "H 1.996 -2.781 0.316", "H 0.240 -1.986 2.792", "H 2.277 -0.640 3.026", "H 2.410 -3.070 2.967", "H -0.658 2.700 -0.680", "H -0.731 3.379 0.727", "H 2.771 -1.359 0.470", "H -0.547 0.675 -1.875", "H -1.693 0.075 -0.920", "H -3.149 0.179 0.653", "H -2.419 1.476 0.199", "H -0.715 2.487 -3.184", "H 0.742 2.312 -2.699"], "saddle 2": ["O 0.740 -1.343 -0.915", "Si 0.006 0.141 -1.094", "O -1.257 0.451 -2.118", "F 1.169 0.743 -2.151", "N -1.363 -0.511 0.153", "Si -2.565 -1.697 -0.520", "O 1.494 -1.848 1.782", "O 2.133 3.174 -0.376", "O 0.829 0.644 2.398", "O 0.424 1.303 0.096", "H 1.533 -1.478 -1.457", "H -1.017 0.817 -2.983", "H -0.909 -0.914 0.982", "H -3.711 -0.918 -1.021", "H -2.967 -2.567 0.606", "H -1.909 -2.483 -1.579", "H -1.879 0.304 0.512", "H 0.966 -2.569 2.159", "H 1.265 -1.832 0.827", "H 2.541 3.112 -1.255", "H 1.716 4.051 -0.355", "H 0.031 0.691 2.950", "H 1.064 -0.330 2.311", "H 0.570 1.027 1.192", "H 1.098 2.031 -0.144"], "intermediate 2": ["O 0.336 0.008 2.962", "Si 0.890 0.508 1.476", "O 0.392 1.972 0.829", "F 2.326 1.163 2.102", "N -0.782 -0.250 0.759", "Si -1.254 -1.911 1.308", "O -0.855 2.289 -1.550", "O -0.629 0.227 -2.953", "O 1.702 -0.560 0.472", "O 0.991 -1.415 -1.984", "H 0.933 0.181 3.704", "H 1.004 2.709 0.976", "H -1.534 0.404 1.009", "H -2.060 -1.756 2.533", "H -2.062 -2.505 0.221", "H -0.032 -2.701 1.535", "H 0.055 -0.462 -2.531", "H -0.747 -0.213 -0.267", "H -0.408 2.200 -0.668", "H -0.290 0.499 -3.824", "H -1.790 2.462 -1.354", "H 2.668 -0.525 0.541", "H 1.286 -1.132 -1.079", "H 0.575 -2.284 -1.868", "H -0.716 1.090 -2.348"], "saddle 3": ["O 0.080 2.394 -2.143", "Si 0.859 1.058 -1.646", "O 0.367 -0.398 -2.208", "F 2.240 1.232 -2.479", "N -1.383 0.748 -0.205", "Si -1.483 1.800 1.196", "O 1.223 -1.294 1.217", "O 1.413 -2.685 -0.904", "O -1.189 -1.611 2.048", "O 1.417 1.006 -0.093", "H -0.822 2.569 -1.839", "H -0.567 -0.640 -2.117", "H -2.174 0.847 -0.850", "H -2.820 1.767 1.847", "H -0.464 1.377 2.178", "H -1.221 3.188 0.744", "H -1.352 -0.238 0.070", "H -1.315 -1.335 2.971", "H 0.270 -1.421 1.574", "H 2.320 -2.931 -1.149", "H 1.146 -1.985 -1.539", "H 1.284 -0.372 0.824", "H 1.339 -1.930 0.407", "H 2.292 1.397 0.072", "H -1.458 -2.544 2.024"], "the products' complex": ["O -2.460 0.288 0.326", "Si -2.034 0.758 -1.157", "O -1.541 -0.409 -2.155", "F -3.332 1.403 -1.857", "N 1.031 1.354 1.052", "Si 2.721 1.798 0.513", "O 0.769 -1.428 0.937", "O 0.915 -1.299 -1.793", "O -1.864 -2.177 1.223", "O -0.933 1.956 -0.945", "H -2.288 -0.637 0.640", "H -0.612 -0.779 -2.055", "H 0.785 1.740 1.973", "H 2.766 3.271 0.480", "H 3.630 1.218 1.518", "H 2.872 1.189 -0.820", "H 1.374 -1.975 1.461", "H 0.309 1.688 0.377", "H 0.958 -1.434 -0.815", "H -0.560 2.408 -1.719", "H 1.078 -2.172 -2.183", "H -2.148 -2.916 0.661", "H -2.206 -2.382 2.109", "H -0.139 -1.772 1.115", "H 0.909 0.309 1.111"]}, "run_times": ["search by a learned potential (OrbMol-v2) plus a model of solvation (25 atoms): 711 s on 32 vCPUs (AMD EPYC).", "convergence of saddles, with the descents to their ends, by B3LYP-D4 in C-PCM water, in PySCF, 6 runs (25 atoms): 364 to 615 s each on 8 vCPUs (AMD EPYC, Intel Xeon).", "relaxation of the lowest candidates by B3LYP-D4 in C-PCM water, in PySCF, 4 runs (25 atoms): 240 to 560 s each on 8 vCPUs (AMD EPYC, Intel Xeon).", "vibrations by B3LYP-D4 in C-PCM water, in PySCF, 7 runs (25 atoms): 566 to 682 s each on 16 vCPUs (AMD EPYC, Intel Xeon).", "search by a learned potential (OrbMol-v2) plus a model of solvation, 2 runs (12 to 13 atoms): 90 to 310 s each on 16 vCPUs (AMD EPYC).", "relaxation of the lowest candidates by B3LYP-D4 in C-PCM water, in PySCF, 5 runs (3 to 13 atoms): 17 to 185 s each on 4 vCPUs (AMD EPYC).", "vibrations by B3LYP-D4 in C-PCM water, in PySCF, 5 runs (3 to 13 atoms): 7 to 370 s each on 4 vCPUs (AMD EPYC, Intel Xeon).", "search by a learned potential (OrbMol-v2) plus a model of solvation, 3 runs (3 to 8 atoms): 10 to 142 s each on 4 vCPUs (AMD EPYC).", "def2-TZVPD single points in PySCF, in four functionals in SMD water, and in ωB97M-V also in C-PCM and a vacuum, 12 runs (3 to 25 atoms): 18 to 647 s each on 4 vCPUs (AMD EPYC, Intel Xeon)."]}